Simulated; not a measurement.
{"formula": "AuRhSe2", "space_group": "R-3m", "property": "spin–orbit splittings at the band edges", "method": {"name": "r²SCAN with spin–orbit coupling", "program": "dft", "known_error": "In our tests on 11 semiconductors with no atom heavier than tellurium, r²SCAN's split-off energies were typically 5% under the measured ones (in Carrier and Wei, arXiv:cond-mat/0403409), while its gaps are usually too narrow, and its spin splittings have had only one test against measurement (Sakano et al., arXiv:1205.3005)."}, "notes": ["The bands, and so the gap, were made self-consistent with spin–orbit coupling, with no atom moved.", "The crystal has an inversion, which with time reversal keeps every level twofold, so no band's spins are split.", "Coordinates of k are in the reciprocal axes of the conventional cell.", "The remaining notes are on the crystal's structure and ground state.", "With spin–orbit coupling a gap in r²SCAN is usually too narrow, so it needn't be nearer the real one than the gap without."], "caution": "The crystal's structure or ground state is in some doubt; see the notes after the results.", "structure": {"cell": {"a": 3.721, "c": 21.993}, "sites": [["Au", "3a", 0, 0, 0], ["Rh", "3b", 0, 0, 0.5], ["Se", "6c", 0, 0, 0.11]], "relaxed_in": "r²SCAN", "starting_structure": "a calculated one from the Alexandria database"}, "values": {"r²SCAN_gap_without_the_coupling_eV": 0.35, "r²SCAN_gap_with_the_coupling_eV": 0.17, "valence_top_at": "zone-boundary point k = (0, 0, 1.5)", "conduction_bottom_at": "near k = (0, 0.33, 0.85)", "valence_spin_splitting_meV": 0, "valence_spin_splitting_coefficient_α_eV_Å": 0, "conduction_spin_splitting_meV": 0, "conduction_spin_splitting_coefficient_α_eV_Å": 0}, "ground_state": {"method": "r²SCAN", "program": "dft", "energy_above_hull_meV_per_atom": 15, "magnetic_order": "none"}, "notes_on_the_results": {"notes": ["Without the coupling, neither edge is a threefold level that lies clear of the other bands, so no split-off energy is given.", "The remaining notes are on the crystal's structure and ground state.", "In r²SCAN, a gap as narrow as this crystal's is often half the real one, or less."]}, "run_times": {"this_property": ["r²SCAN+SOC single point with band energies (4 atoms, 196 k-points, with a search for the band edges over many further k-points): 9 s on 16 vCPUs (AMD EPYC)."]}}